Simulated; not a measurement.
{"formula": "KH3Se2O6", "space_group": "Pbcn", "property": "relaxed structure and ground state", "method": {"name": "PBE0", "program": "dft", "in_general": "The crystal is relaxed with density functional theory in a plane-wave PAW code, using PBE0, a hybrid functional with a quarter of exact exchange, with spin. DFT starts from a learned potential's guess (PET-MAD or PET-OMat) where that lies near the starting structure, and from the starting structure too where the guess goes far. A few collinear magnetic orders are tried wherever a moment survives, and the relaxation keeps the starting symmetry unless such an order lowers it. All this is at 0 K, for perfectly ordered crystals, without zero-point energy, spin–orbit coupling, a Hubbard U or long-range dispersion forces. Here r²SCAN relaxes each crystal first and searches its magnetic orders. PBE0 then relaxes it again on a coarser k-mesh, and its energy is corrected to the usual mesh by the change that r²SCAN shows between the two. In HSE06, where we tested it, that leaves an error of about 2 meV per atom in an insulator, and up to 20 in a metal. Where both functionals give a crystal no moments and a gap of over 0.15 eV, and r²SCAN shows that the coarser mesh displaces its structure, that is corrected in the same way.", "caveats": ["In the real crystal, the H of each of the shortest hydrogen bonds lies in one of two places at random. Here it lies midway between them."]}, "structure": {"cell": {"a": 16.446, "b": 6.464, "c": 6.471}, "sites": [["K", "4c", 0, 0.1925, 0.25], ["H", "4c", 0, 0.6239, 0.25], ["H", "8d", 0.1645, 0.0639, 0.5356], ["Se", "8d", 0.1456, 0.301, 0.7952], ["O", "8d", 0.0635, 0.3878, 0.6579], ["O", "8d", 0.1055, 0.1066, 0.9277], ["O", "8d", 0.1985, 0.1769, 0.5976]], "relaxed_in": "PBE0", "starting_structure": "a calculated one from the Materials Project", "before_relaxation": {"space_group": "Pbcn", "cell": {"a": 16.252, "b": 6.403, "c": 6.478}, "sites": [["K", "4c", 0, 0.1886, 0.25], ["H", "4c", 0, 0.6233, 0.25], ["H", "8d", 0.172, 0.0585, 0.531], ["Se", "8d", 0.1502, 0.308, 0.7908], ["O", "8d", 0.0634, 0.3866, 0.6491], ["O", "8d", 0.1112, 0.1091, 0.9328], ["O", "8d", 0.2069, 0.1785, 0.5914]]}}, "values": {"volume_Å3_per_atom": 14.33, "density_g_per_cm3": 2.86, "formation_energy_eV_per_atom": -1.051, "band_gap_eV": 7.24, "least_direct_gap_eV": 7.24, "magnetic_order": "none"}, "notes_on_the_results": {"notes": ["Relaxed KH₃Se₂O₆: space group Pbcn, 48 atoms in the primitive cell, 14.33 Å³ per atom, 2.86 g/cm³", "Neighbours: K has 8 O at 2.77 to 3.11 Å. H1 has 2 O at 1.20 Å (173° apart). H2 has 1 O at 1.00 Å, and faces 1 O at 1.63 Å (O–H···O 176°). Se has 3 O (1 at 1.66, 1 at 1.71 and 1 at 1.74 Å) [SeO₃ trigonal pyramid]. O1 has 1 H at 1.20 Å, 1 Se at 1.71 Å and 2 K at 2.97 and 3.11 Å. O2 has 1 H at 1.63 Å on another atom, 1 Se at 1.66 Å and 2 K at 2.77 and 2.84 Å. O3 has 1 H at 1.00 Å and 1 Se at 1.74 Å.", "The strongest bonds, judged by their lengths, form layers, and the shortest contact between those is Se–O at 3.23 Å.", "Formation energy: −1.051 eV per atom, from bcc K (space group Im-3m), H₂ molecules, trigonal Se (space group P3_121) and O₂ molecules.", "Magnetism: no moments.", "r²SCAN had relaxed the crystal to 13.27 Å³ per atom.", "Band gap (PBE0): 7.24 eV, direct, at Γ. On this structure r²SCAN's gap is 5.41 eV, and direct."]}, "run_times": {"this_calculation": ["The learned potential PET-MAD, first guess at the structure, which DFT may not use (48 atoms): 16 s on 4 vCPUs (AMD EPYC).", "r²SCAN single point, 2 runs (48 atoms): 13 s (60 k-points) and 38 s (18 k-points, spin-polarised) on 16 vCPUs.", "r²SCAN single point (48 atoms, 9 k-points): 37 s on 4 vCPUs (Intel Xeon).", "r²SCAN relaxation, 2 runs (48 atoms): 16 s (18 k-points, 9 steps) and 31 s (60 k-points, 2 steps) on 16 vCPUs (AMD EPYC).", "PBE0 relaxation (48 atoms, 9 k-points, 10 steps): 1.9 min on 16 vCPUs (AMD EPYC).", "r²SCAN single point with band energies, 3 runs (48 atoms, 18 k-points): from 16 s (bands at 7 k-points) to 26 s (bands at 16 k-points) on 16 vCPUs, summing to 62 s.", "PBE0 single point (48 atoms, 8 k-points): 22 s on 16 vCPUs (AMD EPYC).", "Together these used 82 vCPU-minutes."]}}